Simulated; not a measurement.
{"formula": "Mn3Co3Ga2", "space_group": "Pmmm", "property": "magnetocrystalline anisotropy and orbital moments", "method": {"name": "r²SCAN with spin–orbit coupling, in the projected form, by second variation, summed by tetrahedra", "program": "dft", "known_error": "On 20 ferromagnetic metals in our tests, given their measured structures and orders, it had the measured easy direction for 16 and the anisotropy constant within a factor of two for 10, but another order can reverse its sign. r²SCAN has no unique form for spins that can tilt. On 60 random magnets with small cells, in the DFT code but with smearing, older PAW data and coarser k-meshes, the spin–orbit part in its multicollinear form, which we trust less, differed from the projected form's by a median of 21%, and had the other sign for 6. In the projected form, second variation came within 10% of self-consistent runs for 56 of the 58 of those that had both."}, "notes": ["These values belong to the calculated collinear order, which may well not be the real one, and another order would have others.", "The anisotropy field is 2K/M, the magnetic hardness is √(K/μ₀M²), and the bound on the energy product is for a coercivity as large as that field.", "The anisotropy is for 0 K, and includes the dipolar energy. We haven't tested the orbital moments against measurements.", "An element's sites are numbered as they come in the structure.", "The remaining notes are on the crystal's structure and ground state.", "r²SCAN puts the magnetic metals Cr, Fe and Co too low in energy beside many of their compounds, so one that has been made can seem unstable, most of all where that element is among its competing phases.", "r²SCAN can give a metal moments that are too large, or that the real one lacks, and can choose the wrong order.", "r²SCAN's large moments on Mn made several metals' volumes over 5% too large in our tests."], "caution": "The crystal's structure or ground state is in some doubt; see the notes after the results.", "structure": {"cell": {"a": 3.832, "b": 3.508, "c": 7.598}, "sites": [["Mn", "1a", 0, 0, 0], ["Mn", "2s", 0.5, 0, 0.2618], ["Co", "1c", 0, 0, 0.5], ["Co", "1f", 0.5, 0.5, 0], ["Co", "1h", 0.5, 0.5, 0.5], ["Ga", "2r", 0, 0.5, 0.2572]], "relaxed_in": "r²SCAN", "starting_structure": "a calculated one from the Alexandria database"}, "values": {"anisotropy_constant_MJ_per_m3": 0.15, "anisotropy_energy_meV_per_magnetic_atom": 0.016, "easy_axis": "a", "hard_axis": "c", "direction_is_clear_of_the_k_point_error": true, "anisotropy_field_T": 0.22, "magnetic_hardness_parameter": 0.25, "bound_on_the_energy_product_kJ_per_m3": 269, "spin_magnetisation_T": 1.75, "orbital_moments_μB": {"spins along a": {"Mn1": 0.011, "Mn2": 0.015, "Co1": 0.079, "Co2": 0.06, "Co3": 0.067}, "spins along b": {"Mn1": 0.013, "Mn2": 0.016, "Co1": 0.069, "Co2": 0.064, "Co3": 0.073}}}, "ground_state": {"method": "r²SCAN", "program": "dft", "energy_above_hull_meV_per_atom": 41, "magnetic_order": "ferromagnetic", "kind_of_order_is_decided_in_this_method": false}, "notes_on_the_results": {"notes": ["Spin–orbit coupling is added to the collinear state by second variation. In r²SCAN the spin moments within atomic spheres are Mn1 3.58, Mn2 3.43, Co1 1.70, Co2 1.78, Co3 1.88, Ga −0.15 μB. The magnetic atoms are taken to be those of Mn1, Mn2, Co1, Co2 and Co3.", "The easiest direction is a. Spins along b cost 0.0164 meV per magnetic atom more, and along c, the hardest, 0.0903. The barrier between the first two is K = 0.154 MJ/m³, to within about 0.017 from the k-points and how they are summed.", "In meV per magnetic atom, the energy along b less that along a is made of +0.0075 from spin–orbit coupling in second variation with smearing, +0.0033 from removing the smearing and +0.0056 from the dipolar fields between the atoms (without a sample's shape). Half the change in each element's spin–orbit energy is Mn −0.0128, Co +0.0207, Ga −0.0001. That splits what two elements cause together equally between them, and would add up to the first part if second order were exact.", "Orbital moments are means over a site's atoms, projected on orthogonalised (Löwdin) atomic orbitals, in second variation, and positive where parallel to the atom's spin.", "The dipolar part is summed over the spin density of the run without spin–orbit coupling. It leaves out each atom's field on itself, taking an atom to be all the points that lie nearest to it. With touching spheres as the atoms, it would be +0.0057 meV per magnetic atom, in place of +0.0056.", "In its projected form, r²SCAN sees the spin density only along the direction that is being tested, so a tilt of the spins away from that direction has no exchange field.", "The finest k-mesh has 3,920 points. The directions' energies are summed on it by tetrahedra, which have no smearing but converge more slowly with the k-mesh. The density, the spin and orbital moments and the elements' shares have a Gaussian smearing of 0.1 eV. The PAW data and the cutoff, of 561 eV, are the defaults of the DFT code.", "The remaining notes are on the crystal's structure and ground state.", "The crystal's relaxation moved far from the starting structure.", "The magnetic order is undecided, since the lowest states are too close to rank with confidence."]}, "run_times": {"this_property": ["r²SCAN single point (8 atoms, 490 k-points, spin-polarised): 84 s on 4 vCPUs (Intel Xeon).", "NumPy and SciPy, dipolar sum over the spin density: 8 s on 4 vCPUs (Intel Xeon).", "r²SCAN single point with force-theorem magnetic anisotropy, continued from the converged state (8 atoms, 490 k-points, 3,920-point k-mesh for the non-self-consistent bands, spin-polarised): 13 min on 4 vCPUs (Intel Xeon).", "Together these used 59 vCPU-minutes."]}}